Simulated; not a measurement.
{"formula": "Rb3PdF5", "space_group": "P4/mbm", "property": "electric field gradients and quadrupole couplings", "method": {"name": "r²SCAN", "program": "dft", "known_error": "In our tests on 74 crystals, 83 quadrupole couplings of various elements lay typically 10% from the measured ones, and within 25% four times in five, though small ones can be far off."}, "notes": ["The gradients are for atoms at rest. Vzz is the tensor's principal value of largest size. A coupling is the size of eQVzz/h, for the isotope's tabulated quadrupole moment Q (Stone, IAEA, INDC(NDS)-0833, 2021). A site's number counts its element's sites in the structure's order.", "The remaining notes are on the crystal's structure and ground state.", "In our tests on compounds of Rh, Ir, Pd, Pt or Au with oxygen or a halogen, the gap in r²SCAN was typically 30 to 50% narrower than HSE06's, which may itself be too wide."], "structure": {"cell": {"a": 7.404, "c": 6.423}, "sites": [["Rb", "2a", 0, 0, 0], ["Rb", "4h", 0.1724, 0.6724, 0.5], ["Pd", "2d", 0, 0.5, 0], ["F", "2b", 0, 0, 0.5], ["F", "8k", 0.3652, 0.8652, 0.2119]], "relaxed_in": "r²SCAN", "starting_structure": "a calculated one from the Materials Project"}, "values": {"sites": {"Rb1": {"Vzz_1e21_V_per_m2": -2.17, "asymmetry": 0.0, "Vzz_axis": "along c (towards a neighbouring F)", "isotope": "87Rb", "quadrupole_coupling_size_MHz": 7.02, "highest_NQR_line_MHz": 3.51}, "Rb2": {"Vzz_1e21_V_per_m2": -5.89, "asymmetry": 0.05, "Vzz_axis": "at right angles to c", "isotope": "87Rb", "quadrupole_coupling_size_MHz": 19.0, "highest_NQR_line_MHz": 9.51}, "Pd": {"Vzz_1e21_V_per_m2": null}, "F1": {"Vzz_1e21_V_per_m2": 1.66, "asymmetry": 0.0}, "F2": {"Vzz_1e21_V_per_m2": 14.3, "asymmetry": 0.06}}}, "ground_state": {"method": "r²SCAN", "program": "dft", "energy_above_hull_meV_per_atom": 8, "magnetic_order": "none"}, "notes_on_the_results": {"notes": ["In 10²¹ V/m², Vzz comes out as −20.2 (asymmetry 0.07) at Pd. That isn't given as a value, since it's what is left of large parts that cancel, on which our codes have disagreed."]}, "run_times": {"this_property": ["r²SCAN single point with electric field gradients (18 atoms, 108 k-points): 18 s on 4 vCPUs (AMD EPYC)."]}}